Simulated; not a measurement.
{"formula": "K3PaSn2S6", "space_group": "C2/m", "property": "spin–orbit splittings at the band edges", "method": {"name": "r²SCAN with spin–orbit coupling", "program": "dft", "known_error": "In our tests on 11 semiconductors with no atom heavier than tellurium, r²SCAN's split-off energies were typically 5% under the measured ones (in Carrier and Wei, arXiv:cond-mat/0403409), while its gaps are usually too narrow, and its spin splittings have had only one test against measurement (Sakano et al., arXiv:1205.3005)."}, "notes": ["The bands, and so the gap, were made self-consistent with spin–orbit coupling, with no atom moved.", "The crystal has an inversion, which with time reversal keeps every level twofold, so no band's spins are split.", "Coordinates of k are in the reciprocal axes of the conventional cell.", "The remaining notes are on the crystal's structure and ground state.", "Few compounds of Pa have been made, so a missing competing phase is likelier than usual.", "The gap in r²SCAN+rVV10 is typically 20 to 30% too narrow, by our tests.", "With spin–orbit coupling a gap in r²SCAN+rVV10 is usually too narrow, so it needn't be nearer the real one than the gap without."], "values": {"r²SCAN_gap_without_the_coupling_eV": 1.28, "r²SCAN_gap_with_the_coupling_eV": 1.12, "valence_top_at": "near k = (0.01, 0.01, −0.25)", "conduction_bottom_at": "near k = (0.67, 0, −0.08)", "valence_spin_splitting_meV": 0, "valence_spin_splitting_coefficient_α_eV_Å": 0, "conduction_spin_splitting_meV": 0, "conduction_spin_splitting_coefficient_α_eV_Å": 0}, "structure": {"cell": {"a": 7.24, "b": 12.52, "c": 7.479, "beta": 108.74}, "sites": [["K", "2a", 0, 0, 0], ["K", "4g", 0, 0.3246, 0], ["Pa", "2d", 0, 0.5, 0.5], ["Sn", "4h", 0, 0.1653, 0.5], ["S", "4i", 0.2609, 0, 0.7071], ["S", "8j", 0.2228, 0.3454, 0.7049]], "relaxed_in": "r²SCAN+rVV10", "starting_structure": "a calculated one from the Alexandria database"}, "ground_state": {"method": "r²SCAN+rVV10", "program": "dft", "energy_above_hull_meV_per_atom": 0, "magnetic_order": "none"}, "notes_on_the_results": {"notes": ["Without the coupling, neither edge is a threefold level that lies clear of the other bands, so no split-off energy is given."]}, "run_times": {"this_property": ["r²SCAN single point, 2 runs (12 atoms): 7 s (30 k-points) and 18 s (5×5×5 k-mesh) on 4 vCPUs (AMD EPYC).", "r²SCAN single point with band energies, 2 runs (12 atoms, 30 k-points): 7 s (bands at 56 k-points) and 9 s (bands at 77 k-points) on 16 vCPUs (AMD EPYC).", "r²SCAN+SOC single point with band energies (12 atoms, 30 k-points, with a search for the band edges over many further k-points): 20 s on 16 vCPUs (Intel Xeon).", "Together these used 11 vCPU-minutes."]}}